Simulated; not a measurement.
{"formula": "Ca2YHfSb4", "space_group": "P2/m", "property": "plasma frequency and Fermi velocity", "method": {"name": "r²SCAN+rVV10", "program": "The DFT code and BoltzTraP2 26.3.1", "known_error": "In our tests on 28 metals, its plasma frequencies missed the measured ones by 13% in the median and were mostly too high, most of all in the magnets Fe and FeSn, at 1.7 and 2.6 times the measured."}, "notes": ["BoltzTraP2 interpolated the bands from 259 irreducible k-points. The sums over the Fermi surface are at 300 K, without spin–orbit coupling. The plasma frequency is Drude's, unscreened. All electrons are taken to have one mean free path λ, which isn't calculated. Correlations that make electrons heavier are left out."], "values": {"plasma_frequency_eV": 2.87, "rms_fermi_velocity_1e5_m_per_s": 5.7, "resistivity_times_mean_free_path_1e-16_ohm_m2": 36.1, "lowest_plasma_frequency_eV": 2.25, "highest_plasma_frequency_eV": 3.14, "resistivity_times_mean_free_path_along_best_axis_1e-16_ohm_m2": 29.6, "resistivity_times_mean_free_path_along_worst_axis_1e-16_ohm_m2": 63.8}, "structure": {"cell": {"a": 7.459, "b": 4.281, "c": 7.704, "beta": 108.53}, "sites": [["Ca", "1a", 0, 0, 0], ["Ca", "1e", 0.5, 0.5, 0], ["Y", "1f", 0, 0.5, 0.5], ["Hf", "1g", 0.5, 0, 0.5], ["Sb", "2m", 0.2572, 0, 0.7339], ["Sb", "2n", 0.2695, 0.5, 0.273]], "relaxed_in": "r²SCAN+rVV10", "starting_structure": "a calculated one from the Alexandria database"}, "ground_state": {"method": "r²SCAN+rVV10", "program": "dft", "energy_above_hull_meV_per_atom": 38, "magnetic_order": "none"}, "notes_on_the_results": {"notes": ["The plasma frequency is 3.14 eV along b, 3.14 along a and 2.25 normal to the ab plane, with a root mean square of 2.87. On their own k-mesh, these sums have 0.28 states per eV and atom at the Fermi level.", "The resistivity times λ is 29.6 × 10⁻¹⁶ Ω m² along b, 29.7 along a and 63.8 normal to the ab plane, with a harmonic mean of 36.1."]}, "run_times": {"this_property": ["r²SCAN+rVV10 single point with band energies, 3 runs (8 atoms, 200 k-points): from 12 s (bands at 99 k-points) to 16 s (bands at 320 k-points) on 16 vCPUs (AMD EPYC), summing to 41 s.", "BoltzTraP2, band interpolation and Boltzmann transport, 2 runs (8 atoms, 4 bands): 3 s (99 irreducible k-points) and 4 s (259 irreducible k-points) on 4 vCPUs (AMD EPYC).", "Together these used 11 vCPU-minutes."]}}